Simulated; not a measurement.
{"formula": "Ir3PdSn4", "space_group": "P2/m", "property": "electric field gradients and quadrupole couplings", "method": {"name": "r²SCAN", "program": "our DFT code", "known_error": "These runs use's own PAW data, which differ from the ground state's."}, "notes": ["The gradients are for atoms at rest. Vzz is the tensor's principal value of largest size. A coupling is the size of eQVzz/h, for the isotope's tabulated quadrupole moment Q (Stone, IAEA, INDC(NDS)-0833, 2021). A site's number counts its element's sites in the structure's order.", "Spin–orbit coupling is left out, which can move the gradients at and beside Ir and Sn. In our tests it moved some heavy elements' by next to nothing, and Bi's in Bi₂Se₃ by over half."], "caution": "Some of these results are doubtful; see the notes after them.", "structure": {"cell": {"a": 5.619, "b": 4.014, "c": 6.955, "beta": 90.12}, "sites": [["Ir", "1a", 0, 0, 0], ["Ir", "1d", 0.5, 0, 0], ["Ir", "1f", 0, 0.5, 0.5], ["Pd", "1h", 0.5, 0.5, 0.5], ["Sn", "2m", 0.2406, 0, 0.6703], ["Sn", "2n", 0.2474, 0.5, 0.1639]], "relaxed_in": "r²SCAN", "starting_structure": "a guess, made by putting other elements into another crystal's structure, and relaxing or resizing it with learned potentials"}, "values": {"sites": {"Ir1": {"Vzz_1e21_V_per_m2": -34.2, "asymmetry": 0.01, "Vzz_axis": "along a (towards a neighbouring Ir)", "isotope": "191Ir", "quadrupole_coupling_size_MHz": 675, "highest_NQR_line_MHz": 338}, "Ir2": {"Vzz_1e21_V_per_m2": -29.5, "asymmetry": 0.09, "Vzz_axis": "along a (towards a neighbouring Ir)", "isotope": "191Ir", "quadrupole_coupling_size_MHz": 583, "highest_NQR_line_MHz": 292}, "Ir3": {"Vzz_1e21_V_per_m2": -22.9, "asymmetry": 0.07, "Vzz_axis": "along a (towards a neighbouring Pd)", "isotope": "191Ir", "quadrupole_coupling_size_MHz": 452, "highest_NQR_line_MHz": 226}, "Pd": {"Vzz_1e21_V_per_m2": -13.5, "asymmetry": 0.02, "isotope": "105Pd", "quadrupole_coupling_size_MHz": 215, "highest_NQR_line_MHz": 64.4}, "Sn1": {"Vzz_1e21_V_per_m2": 9.12, "asymmetry": 0.87}, "Sn2": {"Vzz_1e21_V_per_m2": 9.07, "asymmetry": 0.47}}}, "ground_state": {"method": "r²SCAN", "program": "our DFT code", "energy_above_hull_meV_per_atom": 0, "magnetic_order": "none"}, "notes_on_the_results": {"notes": ["By Löwdin's projections in our DFT code, Ir1's d orbitals hold 8.24 electrons, and dxy + dx²−y² − (dxz + dyz)/2 − dz² is +0.14, with z along the axis of Vzz; Ir2's d orbitals hold 8.21 electrons, and dxy + dx²−y² − (dxz + dyz)/2 − dz² is +0.16, with z along the axis of Vzz; Ir3's d orbitals hold 8.25 electrons, and dxy + dx²−y² − (dxz + dyz)/2 − dz² is +0.12, with z along the axis of Vzz. These counts move charge from anions to cations, so they compare only between sites with like neighbours, and to about 0.03 electron. A positive imbalance makes Vzz more positive, but uneven p orbitals, which aren't counted, often outweigh it.", "The gradient at Pd is what is left of large parts that cancel. In our repeats of gradients over 0.3 × 10²¹ V/m² that passed our other checks, our DFT code's and VASP's sizes differed by over a quarter at 3 of 36 sites of Pd.", "The gradient at Ir1, Ir2 and Ir3 is less sure than the known error says.", "At Pd, Sn1 and Sn2, a coarser mesh of k-points may change the gradient by up to a quarter, or by 0.04 × 10²¹ V/m² where it is small.", "Where the asymmetry is near 1, Vzz's sign and axis say little."]}, "run_times": {"this_property": ["Our DFT code, r²SCAN single point with electric field gradients (8 atoms, 2,400 k-points): 71 s on 16 vCPUs (Intel Xeon).", "Our DFT code, r²SCAN single point with electric field gradients on a coarser k-mesh as a check (8 atoms, 1,176 k-points): 2.4 min on 4 vCPUs (Intel Xeon).", "Our DFT code, r²SCAN single point (8 atoms, 540 k-points): 13 s on 16 vCPUs (AMD EPYC).", "Together these used 32 vCPU-minutes."]}}